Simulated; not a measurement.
{"material": "amorphous Hf₀.₇In₀.₃O₁.₈₅ on 4H-SiC", "family": "amorphous insulators on GaN and silicon carbide", "design": {"channel": "4H-SiC", "host": "Hf", "guest": "In", "share": 0.3, "nitrogen": 0}, "what": "one cell of amorphous Hf₀.₇In₀.₃O₁.₈₅", "formula": "Hf28In12O74", "method": "Quenched from the melt with the learned potential PET-MAD, which also gave the vibrations, and relaxed with its cell in r²SCAN (our DFT code). The gap with vibrations is from one snapshot, so its difference from the gap at rest is noisy. A gap is at Γ. It passes over one filled level for every 20 anions, and up to as many empty ones that are spread over fewer than ten atoms. The optical permittivity is from r²SCAN in VASP.", "check_against_measurements": {"summary": "Barriers for holes were compared with 18 photoemission values from three groups, mostly of simple oxides on GaN. A change of insulator within one group's values was 0.63 eV off, against 1.03 eV for predicting no change, but among the metal oxides alone it was hardly better than predicting no change. Barriers for electrons failed the same check (1.6 eV off, no better than no change), and oxynitrides, the interface's own dipole and the other properties are unchecked.", "properties": {"barrier for holes": {"bar": "missed, with an error in a change of 0.63 eV, where 0.5 was allowed and predicting no change gives 1.03", "least_change_taken_as_resolved": "0.65 eV"}}, "failed": {"barrier for electrons": "an error in a change of 1.63 eV, against a bar of 0.50 and 1.60 for predicting no change"}}, "known_limit": "Against 12 measured cases on GaN and SiC, ten of this method's conduction edges were within about 0.8 eV, as often high as low. MgO's was about 3 eV too low, and that of an oxide of Al and Ti 1.5 eV too high. So a change in the barrier for electrons between insulators was no better than predicting none.", "caveats": ["By our own rule, a cell is partly crystallised if its cations' strongest Bragg peak is over half a perfect crystal's. Glassy ones have 0.15 to 0.4 of it, and some lie between.", "The hybrid's gaps of these glasses can miss those of real films by about 2 eV either way. Silica's is 9.9 eV against a measured 8.9 (Afanas'ev and Stesmans, 2000), and MgO's barriers on GaN are 2.3 eV for holes and 0.1 for electrons, against a measured 1.2 and 2.8 (Supardan and colleagues, 2019)."], "quench_ps": 13.8, "partly_crystallised": false, "density_g_cm3": 8.25, "optical_permittivity_zz": 4.038, "gap_ev": {"r2scan": 3.576, "hse06": 4.611, "dielectric_dependent_pbe0": 5.334, "dielectric_dependent_pbe0_with_vibrations": 5.05}, "cations": {"Hf": {"anions_around": 6.5, "median_bond_angstrom": 2.104}, "In": {"anions_around": 5.417, "median_bond_angstrom": 2.149}}, "largest_force_left_ev_angstrom": 0.041, "structure_from_learned_potential": {"lattice_angstrom": [[11.518, 0.0, 0.0], [0.0, 11.518, 0.0], [0.0, 0.0, 11.518]], "sites_fractional": [["In", 0.6382, 0.6612, 0.0696], ["Hf", 0.7721, 0.9047, 0.0742], ["Hf", 0.1019, 0.9103, 0.1014], ["Hf", 0.0731, 0.286, 0.3275], ["Hf", 0.419, 0.076, 0.9491], ["O", 0.9526, 0.4224, 0.3696], ["O", 0.0581, 0.924, 0.2721], ["O", 0.4165, 0.9121, 0.0072], ["Hf", 0.115, 0.4446, 0.0585], ["O", 0.8935, 0.6426, 0.3482], ["O", 0.812, 0.4646, 0.5831], ["O", 0.5118, 0.5435, 0.0319], ["Hf", 0.4263, 0.7011, 0.7098], ["O", 0.7422, 0.0448, 0.3865], ["O", 0.9824, 0.0702, 0.7477], ["O", 0.2555, 0.9437, 0.1792], ["O", 0.888, 0.2159, 0.9408], ["O", 0.8713, 0.0066, 0.1825], ["O", 0.4332, 0.3465, 0.6063], ["Hf", 0.9522, 0.7295, 0.5343], ["O", 0.6302, 0.4638, 0.7265], ["In", 0.3531, 0.6648, 0.0552], ["Hf", 0.7926, 0.5086, 0.4182], ["Hf", 0.9213, 0.0133, 0.361], ["O", 0.3967, 0.0131, 0.3271], ["O", 0.5369, 0.2003, 0.346], ["In", 0.8111, 0.3017, 0.6443], ["O", 0.6619, 0.8093, 0.9675], ["O", 0.6838, 0.3887, 0.3772], ["Hf", 0.4467, 0.3827, 0.0098], ["O", 0.4303, 0.3463, 0.1819], ["In", 0.7255, 0.7867, 0.3711], ["Hf", 0.7096, 0.1581, 0.9291], ["O", 0.0539, 0.5801, 0.1573], ["O", 0.5268, 0.0261, 0.5714], ["O", 0.8692, 0.5294, 0.8005], ["O", 0.2256, 0.5291, 0.4265], ["In", 0.6984, 0.0786, 0.5613], ["O", 0.5715, 0.2759, 0.9399], ["In", 0.8984, 0.6678, 0.1706], ["O", 0.988, 0.8628, 0.6271], ["Hf", 0.2112, 0.9793, 0.3553], ["O", 0.3512, 0.6962, 0.8717], ["Hf", 0.4806, 0.6765, 0.3478], ["Hf", 0.7418, 0.5949, 0.703], ["O", 0.3467, 0.3226, 0.4016], ["O", 0.494, 0.7461, 0.1617], ["O", 0.2748, 0.9924, 0.8534], ["O", 0.8062, 0.9925, 0.923], ["Hf", 0.9212, 0.1684, 0.1148], ["Hf", 0.2789, 0.2929, 0.8145], ["O", 0.745, 0.1932, 0.1066], ["O", 0.3286, 0.2376, 0.9755], ["O", 0.4535, 0.1036, 0.1204], ["O", 0.0466, 0.8292, 0.8542], ["O", 0.3426, 0.6243, 0.2418], ["Hf", 0.5502, 0.3165, 0.7447], ["O", 0.8702, 0.8623, 0.4319], ["O", 0.1244, 0.3278, 0.9078], ["O", 0.7477, 0.7696, 0.1894], ["O", 0.5832, 0.0381, 0.8884], ["O", 0.4615, 0.7416, 0.5239], ["O", 0.1998, 0.7825, 0.0263], ["O", 0.0204, 0.3093, 0.1286], ["O", 0.9443, 0.8111, 0.063], ["O", 0.0896, 0.7199, 0.4302], ["O", 0.5556, 0.8507, 0.3491], ["O", 0.5996, 0.7007, 0.7474], ["Hf", 0.9095, 0.9122, 0.7664], ["Hf", 0.6336, 0.8739, 0.8071], ["Hf", 0.224, 0.8255, 0.8522], ["O", 0.806, 0.5969, 0.0338], ["O", 0.0545, 0.0694, 0.0214], ["O", 0.7121, 0.2263, 0.7735], ["O", 0.7797, 0.67, 0.544], ["O", 0.6499, 0.6241, 0.3497], ["O", 0.4637, 0.5056, 0.3978], ["Hf", 0.0389, 0.176, 0.8712], ["In", 0.3593, 0.0272, 0.6877], ["Hf", 0.2828, 0.4187, 0.552], ["In", 0.0703, 0.5611, 0.3386], ["O", 0.4134, 0.404, 0.8337], ["O", 0.98, 0.304, 0.7185], ["O", 0.0661, 0.0486, 0.4615], ["O", 0.469, 0.8783, 0.7417], ["O", 0.6298, 0.9715, 0.1515], ["O", 0.2627, 0.7907, 0.682], ["O", 0.3383, 0.5751, 0.6198], ["O", 0.8769, 0.1573, 0.5529], ["O", 0.1766, 0.1725, 0.7289], ["O", 0.8157, 0.758, 0.7907], ["Hf", 0.5348, 0.3383, 0.4481], ["Hf", 0.034, 0.4745, 0.754], ["Hf", 0.4443, 0.916, 0.4705], ["In", 0.658, 0.1223, 0.2471], ["O", 0.2852, 0.4825, 0.053], ["O", 0.4163, 0.1733, 0.7765], ["O", 0.171, 0.4062, 0.2424], ["O", 0.3046, 0.8193, 0.3884], ["O", 0.0651, 0.5487, 0.9155], ["O", 0.1237, 0.2923, 0.5], ["O", 0.0289, 0.5988, 0.6342], ["Hf", 0.0514, 0.1624, 0.597], ["Hf", 0.3345, 0.4571, 0.2764], ["O", 0.1969, 0.4114, 0.7038], ["O", 0.1956, 0.1534, 0.2934], ["Hf", 0.4528, 0.9244, 0.1724], ["In", 0.3715, 0.188, 0.262], ["In", 0.9288, 0.6751, 0.9135], ["In", 0.2435, 0.7025, 0.5191], ["O", 0.7433, 0.9549, 0.6922], ["O", 0.6349, 0.2576, 0.5769], ["O", 0.2903, 1.0, 0.5276], ["O", 0.9387, 0.1819, 0.2948]]}, "structure_after_r2scan": {"lattice_angstrom": [[11.324, 0.446, 0.065], [0.446, 11.657, -0.119], [0.065, -0.119, 11.546]], "sites_fractional": [["In", 0.6321, 0.6613, 0.0701], ["Hf", 0.7773, 0.898, 0.0729], ["Hf", 0.0874, 0.9048, 0.1001], ["Hf", 0.0637, 0.2849, 0.3169], ["Hf", 0.4323, 0.1033, 0.9497], ["O", 0.942, 0.4247, 0.3611], ["O", 0.0596, 0.9033, 0.2762], ["O", 0.4095, 0.932, 0.9923], ["Hf", 0.1111, 0.4301, 0.0581], ["O", 0.8752, 0.6412, 0.3399], ["O", 0.781, 0.4506, 0.5663], ["O", 0.5145, 0.5388, 0.0294], ["Hf", 0.4393, 0.7324, 0.7124], ["O", 0.7397, 0.0394, 0.3647], ["O", 0.9939, 0.0744, 0.7394], ["O", 0.2539, 0.9288, 0.1748], ["O", 0.9106, 0.1778, 0.9355], ["O", 0.8931, 0.9918, 0.1622], ["O", 0.4301, 0.3567, 0.6102], ["Hf", 0.9305, 0.7339, 0.573], ["O", 0.5988, 0.4768, 0.7171], ["In", 0.3477, 0.6532, 0.0549], ["Hf", 0.7759, 0.5031, 0.4046], ["Hf", 0.9213, 0.004, 0.3617], ["O", 0.394, 0.0087, 0.3214], ["O", 0.5322, 0.1893, 0.3523], ["In", 0.8079, 0.2868, 0.6241], ["O", 0.6934, 0.7914, 0.9557], ["O", 0.6717, 0.383, 0.3666], ["Hf", 0.4456, 0.3857, 0.0142], ["O", 0.4381, 0.3499, 0.1862], ["In", 0.7255, 0.7763, 0.3708], ["Hf", 0.7274, 0.1555, 0.919], ["O", 0.0633, 0.5641, 0.1736], ["O", 0.5347, 0.0192, 0.5674], ["O", 0.8418, 0.5151, 0.7987], ["O", 0.2062, 0.5058, 0.4225], ["In", 0.7065, 0.0611, 0.5477], ["O", 0.5676, 0.2629, 0.9418], ["In", 0.9031, 0.6566, 0.1629], ["O", 0.0359, 0.8441, 0.6513], ["Hf", 0.21, 0.975, 0.3464], ["O", 0.3781, 0.7147, 0.876], ["Hf", 0.4638, 0.6734, 0.3672], ["Hf", 0.7244, 0.5769, 0.6877], ["O", 0.3527, 0.3269, 0.4031], ["O", 0.4792, 0.7534, 0.1346], ["O", 0.2704, 0.052, 0.8732], ["O", 0.813, 0.9745, 0.9149], ["Hf", 0.9277, 0.1664, 0.1123], ["Hf", 0.2768, 0.2994, 0.8053], ["O", 0.7446, 0.1802, 0.0965], ["O", 0.3288, 0.2559, 0.9757], ["O", 0.4508, 0.1091, 0.1247], ["O", 0.0824, 0.928, 0.8932], ["O", 0.3516, 0.6166, 0.2454], ["Hf", 0.5479, 0.3205, 0.7453], ["O", 0.8567, 0.8652, 0.4551], ["O", 0.1183, 0.3048, 0.8975], ["O", 0.7508, 0.7711, 0.1876], ["O", 0.5999, 0.041, 0.891], ["O", 0.4797, 0.757, 0.5355], ["O", 0.2026, 0.7796, 0.0213], ["O", 0.0002, 0.3162, 0.1284], ["O", 0.946, 0.7881, 0.0439], ["O", 0.0701, 0.7159, 0.4638], ["O", 0.5464, 0.8367, 0.3362], ["O", 0.6169, 0.7171, 0.7442], ["Hf", 0.9403, 0.9218, 0.7817], ["Hf", 0.6579, 0.8829, 0.8068], ["Hf", 0.2763, 0.8692, 0.8927], ["O", 0.7992, 0.5774, 0.0439], ["O", 0.0819, 0.0765, 0.0557], ["O", 0.7213, 0.2479, 0.7775], ["O", 0.7657, 0.6655, 0.5384], ["O", 0.6364, 0.6187, 0.3401], ["O", 0.4441, 0.513, 0.4334], ["Hf", 0.0851, 0.1268, 0.8784], ["In", 0.3555, 0.0393, 0.6886], ["Hf", 0.3003, 0.4735, 0.5639], ["In", 0.0505, 0.569, 0.3617], ["O", 0.4068, 0.4058, 0.8369], ["O", 0.9757, 0.3054, 0.6858], ["O", 0.0679, 0.0224, 0.4625], ["O", 0.4814, 0.9001, 0.7594], ["O", 0.6253, 0.964, 0.1427], ["O", 0.28, 0.8504, 0.7125], ["O", 0.3134, 0.6318, 0.6257], ["O", 0.8763, 0.1361, 0.5356], ["O", 0.193, 0.1709, 0.7074], ["O", 0.858, 0.7624, 0.7669], ["Hf", 0.5324, 0.3307, 0.4504], ["Hf", 0.0189, 0.456, 0.7509], ["Hf", 0.4501, 0.9205, 0.4661], ["In", 0.6445, 0.1204, 0.2306], ["O", 0.2787, 0.4854, 0.0484], ["O", 0.4267, 0.1813, 0.771], ["O", 0.1863, 0.3702, 0.2233], ["O", 0.3035, 0.8132, 0.4027], ["O", 0.0402, 0.5272, 0.9198], ["O", 0.0994, 0.2718, 0.4817], ["O", 0.9938, 0.5793, 0.6364], ["Hf", 0.0583, 0.1543, 0.5872], ["Hf", 0.3229, 0.4543, 0.2822], ["O", 0.1962, 0.4247, 0.6997], ["O", 0.1926, 0.1431, 0.294], ["Hf", 0.4458, 0.9241, 0.1647], ["In", 0.3629, 0.1938, 0.2687], ["In", 0.8906, 0.6536, 0.9092], ["In", 0.2041, 0.7843, 0.5601], ["O", 0.765, 0.9593, 0.6921], ["O", 0.6314, 0.2446, 0.5774], ["O", 0.29, 0.9991, 0.5274], ["O", 0.9441, 0.1665, 0.292]]}, "run_times": ["r²SCAN and HSE06 on the channel's crystal in our DFT code (8 atoms): 8 s on 16 vCPUs (Intel Xeon).", "melt, quench and vibrations of the glass with PET-MAD, 6 runs (114 atoms): 968 to 2,428 s each on 4 vCPUs (AMD EPYC, Intel Xeon).", "r²SCAN relaxation of the glass in our DFT code, 6 runs (114 atoms): 215 to 693 s each on 16 vCPUs (AMD EPYC, Intel Xeon).", "levels of the glass in our DFT code, once with HSE06 and twice with dielectric-dependent PBE0, 6 runs (114 atoms): 600 to 2,078 s each on 16 vCPUs (AMD EPYC, Intel Xeon).", "melt and quench of the insulator on the channel with PET-MAD, 10 runs (277 atoms): 1,181 to 1,720 s each on 16 vCPUs (AMD EPYC).", "r²SCAN relaxation of the stack in our DFT code, 10 runs (373 atoms): 213 to 654 s each on 16 vCPUs (AMD EPYC, Intel Xeon)."]}